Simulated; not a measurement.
{"formula": "ScPaS3", "space_group": "Cmcm", "property": "refractive index and optical absorption", "method": {"name": "r²SCAN by independent particles, moved to HSE06's gap, without excitons, local fields, phonons or spin–orbit coupling", "program": "dft", "known_error": "In our test on PbTe, whose gap spin–orbit coupling nearly closes, this method falsely made it a solar cell of 28% efficiency."}, "notes": ["Spin–orbit coupling, which is left out, splits a partly filled f shell, and may change the gap and this spectrum markedly.", "The onsets share the error of HSE06's gap. We have no test on such magnets, and in our tests on four magnetic dioxides of actinides HSE06 missed the measured gap by 0.3 eV on average.", "Coordinates of k are in the reciprocal axes of the conventional cell.", "The remaining notes are on the crystal's structure and ground state.", "Few compounds of Pa have been made, so a missing competing phase is likelier than usual.", "A partly filled 5f shell has several states in r²SCAN, and a calculation can end in one that is up to 0.1 eV per atom above the lowest, with another gap and another ranking of the magnetic orders.", "r²SCAN puts the filled 5f levels of protactinium too high and the empty ones too low, so the real gap may be much wider than r²SCAN's.", "The ground state's two gaps alone don't show whether spin–orbit coupling has inverted the bands.", "r²SCAN can choose the wrong magnetic order, or give one to a crystal that really has none."], "caution": "Some of these results are doubtful; see the notes after them.", "values": {"refractive_index_at_long_wavelengths": 4.28, "electronic_permittivity": 18.4, "refractive_index_at_589_nm": 1.58, "refractive_index_at_589_nm_by_polarisation": {"along a": 1.53, "along b": 1.55, "along c": 1.75}, "birefringence_at_long_wavelengths": 1.128, "birefringence_at_589_nm": 0.214, "abbe_number": null, "onset_of_direct_absorption_at_1_per_μm_eV": 0.84, "onset_above_band_gap_eV": 0.64, "onset_of_direct_absorption_at_10_per_μm_eV": 0.87, "direct_absorption_at_589_nm_per_μm": 37, "efficiency_of_an_ideal_solar_cell_0.5_μm_thick_by_direct_absorption_percent": 1.0}, "structure": {"cell": {"a": 3.746, "b": 12.155, "c": 9.216}, "sites": [["Sc", "4a", 0, 0, 0], ["Pa", "4c", 0, 0.2473, 0.25], ["S", "4c", 0, 0.9159, 0.25], ["S", "8f", 0, 0.359, 0.5625]], "relaxed_in": "r²SCAN", "starting_structure": "a guess, made by putting other elements into another crystal's structure, and relaxing or resizing it with learned potentials"}, "ground_state": {"method": "r²SCAN", "program": "dft", "energy_above_hull_meV_per_atom": 0, "magnetic_order": "antiferromagnetic"}, "notes_on_the_results": {"notes": ["Spin–orbit coupling takes much of r²SCAN's gap, so this spectrum, which lacks it, may be far from the real one.", "Every transition is moved up by 0.50 eV, which makes the least direct gap 0.84 eV, as in HSE06. The band gap in HSE06 is 0.20 eV, and without phonons nothing is absorbed between the two.", "The transition across r²SCAN's least direct gap, at a point near k = (0.19, 1, 0), is weak: its Kane energy 2|p|²/m is 0.34 eV, as a mean over polarisations (0.88 along a, 0.14 along b and 0.00 along c). No transition at that point up to 3.0 eV higher has a mean Kane energy of 1 eV. But absorption is strong just above that gap, so the transition across the least direct gap doesn't describe the edge.", "Up to 8 eV, the mean ε₂, smoothed by 0.1 eV, has peaks of 24 at 1.0 eV and 8.9 at 4.8 eV.", "Light of 589 nm lies above the direct gap, so the index there is the real part of a complex one, which we haven't tested and which can change fast with the wavelength. The mean index doesn't rise from 656 nm to 486, where it is 2.06 and 1.99, so it has no Abbe number.", "Sunlight (AM1.5G) offers 69.0 mA/cm² above the band gap of 0.20 eV, of which a film 500 nm thick on a mirror, with no reflection at its front, absorbs 52.5 by direct transitions. With only the radiative loss of a perfect absorber with that gap, a film's efficiency would be 1.0%. That is as uncertain as the absorption near the edge.", "The shift exceeds the gap that it corrects, so the strength of the absorption near the edge is uncertain. Where that absorption is strong, the index is uncertain too, even at long wavelengths. In a magnet one shift for all transitions is crude, and those within an ion's own shell, which colour many such crystals, are missing. With Pa, spin–orbit coupling could lower the edge by anything from almost nothing to about 1.2 eV, and no value from this spectrum is corrected for that. If p, d or f levels of Pa form a band edge, spin–orbit coupling mixes them, which can brighten a weak or forbidden transition, though not one that parity forbids. r²SCAN misplaces the f levels of Pa, so the transitions from or to them are unreliable.", "The remaining notes are on the crystal's structure and ground state.", "The ground state's moments on protactinium are the spins alone, without the orbital moments that spin–orbit coupling brings. The real moments on protactinium, and their order, may be quite different, or they may vanish."]}, "run_times": {"this_property": ["HSE06 single point with band energies, 5 runs (10 atoms, 48 k-points, spin-polarised): from 3.4 min (bands at 4 k-points) to 10 min (bands at 6 k-points) on 16 vCPUs (Intel Xeon), summing to 35 min.", "PBEsol+U single point, 2 runs (10 atoms, 12 k-points, spin-polarised): 17 to 94 s each on 4 vCPUs (Intel Xeon).", "PBEsol+U search for the lowest filling of the orbitals (10 atoms, 12 k-points, spin-polarised, light settings): 5.5 min on 4 vCPUs (Intel Xeon).", "r²SCAN single point with independent-particle optics, 2 runs (10 atoms, 180 k-points, spin-polarised): 4.0 min (1 k-point for the optics, 47 empty bands) and 51 min (75 empty bands, k·p interpolation between the k-points) on 4 vCPUs (Intel Xeon).", "Together these used 13 vCPU-hours."]}}